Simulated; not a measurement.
{"formula": "La2Ag6Al9", "space_group": "P6/mmm", "property": "electric field gradients and quadrupole couplings", "method": {"name": "r²SCAN", "program": "dft", "known_error": "In our tests on 74 crystals, 83 quadrupole couplings of various elements lay typically 10% from the measured ones, and within 25% four times in five, though small ones can be far off."}, "notes": ["The gradients are for atoms at rest. Vzz is the tensor's principal value of largest size. A coupling is the size of eQVzz/h, for the isotope's tabulated quadrupole moment Q (Stone, IAEA, INDC(NDS)-0833, 2021). A site's number counts its element's sites in the structure's order."], "caution": "Some of these results are doubtful; see the notes after them.", "values": {"sites": {"La": {"Vzz_1e21_V_per_m2": 6.87, "asymmetry": 0.0, "isotope": "139La", "quadrupole_coupling_size_MHz": 34.2, "highest_NQR_line_MHz": 7.33}, "Ag1": {"Vzz_1e21_V_per_m2": -7.37, "asymmetry": 0.0}, "Ag2": {"Vzz_1e21_V_per_m2": -4.22, "asymmetry": 0.0}, "Al1": {"Vzz_1e21_V_per_m2": 0.72, "asymmetry": 0.07, "Vzz_axis": "at right angles to c", "isotope": "27Al", "quadrupole_coupling_size_MHz": 2.56, "highest_NQR_line_MHz": 0.769}, "Al2": {"Vzz_1e21_V_per_m2": -0.74, "asymmetry": 0.57, "Vzz_axis": "along c", "isotope": "27Al", "quadrupole_coupling_size_MHz": 2.61, "highest_NQR_line_MHz": 0.743}}}, "structure": {"cell": {"a": 5.548, "c": 13.194}, "sites": [["La", "2e", 0, 0, 0.3357], ["Ag", "2c", "1/3", "2/3", 0], ["Ag", "4h", "1/3", "2/3", 0.3323], ["Al", "3g", 0.5, 0, 0.5], ["Al", "6i", 0.5, 0, 0.1629]], "relaxed_in": "r²SCAN", "starting_structure": "a calculated one from the Alexandria database"}, "ground_state": {"method": "r²SCAN", "program": "dft", "energy_above_hull_meV_per_atom": 101, "magnetic_order": "none"}, "notes_on_the_results": {"notes": ["By Löwdin's projections, Al1's p orbital along the axis of Vzz holds 0.73 electrons, and the two across it 0.89 each on average; Al2's p orbital along the axis of Vzz holds 0.92 electrons, and the two across it 0.76 each on average. These counts move charge from anions to cations, so they compare only between sites with like neighbours, and to about 0.03 electron. In our tests an imbalance of under 0.2 electron followed the gradient poorly.", "At La, Ag1 and Ag2, a coarser mesh of k-points may change the gradient by up to a quarter, or by 0.04 × 10²¹ V/m² where it is small."]}, "run_times": {"this_property": ["r²SCAN single point with electric field gradients (17 atoms, 720 k-points): 17 s on 16 vCPUs (Intel Xeon).", "r²SCAN single point with electric field gradients (17 atoms, 324 k-points): 35 s on 4 vCPUs (Intel Xeon).", "r²SCAN single point (17 atoms, 324 k-points): 52 s on 4 vCPUs (Intel Xeon).", "Together these used 10 vCPU-minutes."]}}